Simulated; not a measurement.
{"property": "how strain changes a point defect's energies", "host": "zinc-blende CdTe", "formula": "CdTe", "defect": "I on a site of Te", "symbol": "I_Te", "method": "Plane-wave PAW DFT, in a supercell of 256 sites with one k-point away from Γ, Gaussian smearing of 0.01 eV and no symmetry, at 0 K and without vibrations, dispersion or spin–orbit coupling. Each charge starts from its own lowest site, structure and spin, which a search of many sites, rebonded shapes and random moves had found in r²SCAN and HSE06, without strain and with an older build. HSE06 relaxed the atoms to 0.005 eV/Å without strain, and to 0.01 at each strain of the series. DD-r²SCAN and r²SCAN each moved the atoms again, without strain. Each method has its own lattice and elastic constants, and its cutoff's middle is 390 eV in HSE06, 450 eV in DD-r²SCAN and 450 eV in r²SCAN. DD-r²SCAN is a dielectric-dependent global hybrid on r²SCAN, whose 13.3% of exact exchange is the inverse of r²SCAN's optical permittivity. Each relaxed cell was searched for lower electronic states. A strained one starts from the unstrained structure and magnetic order, so another form may come lower under strain. Dipoles come from the stress less the perfect supercell's, averaged over the defect's own symmetry. Charged formation energies have Kumagai and Oba's correction, with r²SCAN's static permittivity and its slope in the strain. Their dipoles take the band edge's own slope, in place of the program's estimated offset.", "known_error": "Against measurements, and as a share of their mean size, HSE06 missed the volumes of 12 dopants in Si, Ge, GaAs and diamond by 20% on average, the pressure shifts of 16 levels in Si, Ge, GaAs and InP by 19%, and the traceless dipoles of 6 defects in Si and diamond by 26%, with every clear sign right. Most of those levels' shifts are largely the band's own. No other host was checked, and so no oxide or nitride.", "definitions": "Strain and stress are positive in tension. The conventional cell's a lies along x and its b in the plane of x and y, and tensors are listed as xx, yy, zz, yz, xz and xy. The elastic dipole is minus the formation energy's slope in the strain, with the atoms' chemical potentials fixed. The relaxation volume is that energy's slope in the pressure, where 1 Å³ is 6.24 meV/GPa. It's the crystal's change of volume at a fixed number of sites. An atom's listed neighbours are only its nearest, and may leave out bonds that are over about a tenth longer. A charged defect's values depend on where its electrons go, and have the Fermi level tied to the valence band's top unless they name the conduction band. Where a strain splits either edge, dipoles and slopes take its mean, while the series takes the highest valence state and the lowest conduction one. Under biaxial strain the crystal is a film on the named plane with a free face, and under uniaxial stress a bar along the named direction with free sides, both by linear elasticity.", "notes": [], "host_crystal": {"space_group": "F-43m", "a_b_c_Å": {"HSE06": [6.564, 6.564, 6.564], "DD-r²SCAN": [6.542, 6.542, 6.542], "r²SCAN": [6.557, 6.557, 6.557]}, "volume_per_atom_Å3": {"HSE06": 35.35, "DD-r²SCAN": 34.99, "r²SCAN": 35.25}, "bulk_modulus_GPa": {"HSE06": 40, "DD-r²SCAN": 42, "r²SCAN": 40}, "elastic_constants_in_HSE06_GPa": {"C11": 52, "C12": 33, "C44": 20}, "band_gap_eV": {"HSE06": 1.5, "DD-r²SCAN": 1.83, "r²SCAN": 1.17}, "gap_under_pressure_meV_per_GPa": {"HSE06": 86.0, "DD-r²SCAN": 83.7, "r²SCAN": 79.7}, "dipole_to_add_per_unit_charge_for_the_conduction_band_in_HSE06_eV": [3.4, 3.4, 3.4, 0.0, 0.0, 0.0]}, "states": [{"charge": 1, "net_spin_μB": 0, "structure_in_HSE06": {"point_group_within_0.04_Å": "-43m", "in_words": "One I has 4 Cd at 3.11 Å, and lies on a site of Te, which in the perfect crystal has 4 neighbours at a mean 2.84 Å.", "nearest_atoms_Å": ["I 0.00 0.00 0.00", "Cd -1.79 1.79 -1.79", "Cd -1.79 -1.79 1.79", "Cd 1.79 1.79 1.79", "Cd 1.80 -1.79 -1.79"]}, "Bader_charges_and_volumes_in_HSE06": "I -0.51 e and 50.1 Å³; the perfect host's Cd +0.63 e and 24.9 Å³; the perfect host's Te -0.63 e and 45.7 Å³", "elastic_dipole_eV": {"HSE06": [3.7, 3.7, 3.7, 0.0, 0.0, 0.0], "DD-r²SCAN": [3.7, 3.7, 3.7, 0.0, 0.0, 0.0], "r²SCAN": [3.6, 3.6, 3.6, 0.0, 0.0, 0.0]}, "relaxation_volume_Å3": {"HSE06": 14.9, "DD-r²SCAN": 14.2, "r²SCAN": 14.3}, "relaxation_volume_with_the_Fermi_level_at_the_conduction_band_Å3": {"HSE06": 28.6, "DD-r²SCAN": 27.6, "r²SCAN": 27.1}, "slopes_of_the_formation_energy": {"meV_per_%_of_biaxial_strain": {"(0 0 1)": {"HSE06": -26, "DD-r²SCAN": -24, "r²SCAN": -24}}, "meV_per_%_of_strain_under_uniaxial_stress": {"[1 1 0]": {"HSE06": -13, "DD-r²SCAN": -12, "r²SCAN": -12}}}}], "agreement_of_the_methods": "Each of the defect's volumes and slopes has 3 methods. Of the 4 that aren't close to zero, they agree on every sign, and their range is a median 6% of the largest size.", "series_in_HSE06": {"hydrostatic_pressure": {"volume_change_%": [-1.5, 0.0, 1.5], "pressure_GPa": [0.61, 0.0, -0.57], "band_gap_eV": [1.552, 1.501, 1.45], "charge_+1": {"change_in_formation_energy_meV": [56, 0, -55], "the_same_at_the_conduction_band_meV": [107, 0, -106], "mean_distance_from_I_to_its_4_nearest_Cd_Å": [3.087, 3.107, 3.133]}}, "biaxial_strain_on_(0 0 1)": {"strain_%": [-2.0, -1.0, 0.0, 1.0, 2.0], "stress_GPa": [-0.88, -0.43, 0.0, 0.41, 0.79], "volume_change_per_unit_strain": 0.7, "band_gap_eV": [1.487, 1.497, 1.501, 1.427, 1.356], "rise_of_the_valence_top_beyond_its_mean_slope_meV": [56, 27, 0, 48, 92], "what_spin–orbit_coupling_would_add_to_that_rise_meV": [2, 1, 0, -23, -43], "charge_+1": {"change_in_formation_energy_meV": [102, 51, 0, 21, 35], "the_same_at_the_conduction_band_meV": [89, 48, 0, -53, -110], "mean_distance_from_I_to_its_4_nearest_Cd_Å": [3.087, 3.097, 3.107, 3.12, 3.134]}}, "uniaxial_stress_along_[1 1 0]": {"strain_%": [-1.0, 0.0, 1.0], "stress_GPa": [-0.42, 0.0, 0.41], "volume_change_per_unit_strain": 0.35, "band_gap_eV": [1.472, 1.501, 1.464], "rise_of_the_valence_top_beyond_its_mean_slope_meV": [40, 0, 24], "what_spin–orbit_coupling_would_add_to_that_rise_meV": [-18, 0, -5], "charge_+1": {"change_in_formation_energy_meV": [52, 0, 10], "the_same_at_the_conduction_band_meV": [23, 0, -26], "mean_distance_from_I_to_its_4_nearest_Cd_Å": [3.103, 3.107, 3.114]}}}, "run_times": ["HSE06 relaxation and search for lower states of the perfect supercell, in the DFT code (256 atoms): 171 s on one H100.", "HSE06 relaxation and search for lower states, in the DFT code (256 atoms): 176 s on one H100.", "HSE06 relaxations and searches for lower states under strain of the perfect supercell, in the DFT code, 3 runs (256 atoms): 313 to 651 s each on one H100.", "HSE06 relaxations and searches for lower states under strain, in the DFT code (256 atoms): 1,347 s on one H100.", "DD-r²SCAN relaxation and search for lower states of the perfect supercell, in the DFT code (256 atoms): 246 s on one H100.", "DD-r²SCAN relaxation and search for lower states, in the DFT code (256 atoms): 257 s on one H100.", "r²SCAN relaxation and search for lower states of the perfect supercell, in the DFT code (256 atoms): 874 s on 32 vCPUs (Intel Xeon).", "r²SCAN relaxation and search for lower states, in the DFT code (256 atoms): 820 s on 32 vCPUs (AMD EPYC 9755)."]}